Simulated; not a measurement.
{"formula": "CaCuP2O7", "space_group": "P2_1/c", "property": "relaxed structure and ground state", "method": {"name": "B3LYP", "program": "dft", "in_general": "The crystal is relaxed with density functional theory in a plane-wave PAW code, using B3LYP, a hybrid functional that was fitted to molecules, with a fifth of exact exchange, with spin. DFT starts from a learned potential's guess (PET-MAD or PET-OMat) where that lies near the starting structure, and from the starting structure too where the guess goes far. A few collinear magnetic orders are tried wherever a moment survives, and the relaxation keeps the starting symmetry unless such an order lowers it. All this is at 0 K, for perfectly ordered crystals, without zero-point energy, spin–orbit coupling, a Hubbard U or long-range dispersion forces. Here r²SCAN relaxes each crystal first and searches its magnetic orders. B3LYP then relaxes it again on a coarser k-mesh, and its energy is corrected to the usual mesh by the change that r²SCAN shows between the two. In HSE06, where we tested it, that leaves an error of about 2 meV per atom in an insulator, and up to 20 in a metal. Where both functionals give a crystal no moments and a gap of over 0.15 eV, and r²SCAN shows that the coarser mesh displaces its structure, that is corrected in the same way."}, "values": {"volume_Å3_per_atom": 12.34, "density_g_per_cm3": 3.4, "formation_energy_eV_per_atom": -2.403, "band_gap_eV": 4.08, "least_direct_gap_eV": 4.08, "magnetic_order": "antiferromagnetic", "net_spin_moment_μB_per_formula_unit": 0.0, "largest_atomic_spin_moment_μB": 0.77}, "structure": {"cell": {"a": 5.289, "b": 8.143, "c": 13.475, "beta": 110.66}, "sites": [["Ca", "4e", 0.0196, 0.1855, 0.2303], ["Cu", "4e", 0.3158, 0.6408, 0.6098], ["P", "4e", 0.3239, 0.2045, 0.0173], ["P", "4e", 0.4182, 0.0266, 0.6689], ["O", "4e", 0.1126, 0.1984, 0.9079], ["O", "4e", 0.1901, 0.0418, 0.7118], ["O", "4e", 0.2485, 0.1016, 0.0985], ["O", "4e", 0.3197, 0.1069, 0.5539], ["O", "4e", 0.3261, 0.6184, 0.7628], ["O", "4e", 0.3854, 0.6675, 0.4749], ["O", "4e", 0.4981, 0.6489, 0.1569]], "relaxed_in": "B3LYP", "starting_structure": "a measured one from the Crystallography Open Database", "before_relaxation": {"space_group": "P2_1/c", "cell": {"a": 5.21, "b": 8.057, "c": 13.285, "beta": 111.73}, "sites": [["Ca", "4e", 0.0114, 0.1772, 0.2236], ["Cu", "4e", 0.3122, 0.6406, 0.6102], ["P", "4e", 0.3276, 0.202, 0.016], ["P", "4e", 0.4125, 0.028, 0.6648], ["O", "4e", 0.1157, 0.1867, 0.9033], ["O", "4e", 0.1818, 0.045, 0.7071], ["O", "4e", 0.2519, 0.1021, 0.0995], ["O", "4e", 0.3106, 0.1067, 0.5465], ["O", "4e", 0.3269, 0.6207, 0.7653], ["O", "4e", 0.3735, 0.6662, 0.4715], ["O", "4e", 0.4934, 0.6492, 0.1542]]}}, "measured": ["Measured at an unlisted temperature: a = 5.210 Å, b = 8.057 Å, c = 13.285 Å and β = 111.73° (Riou and Goreaud, Acta Crystallographica C, 1990; COD 1001428). The relaxed volume is 4.8% larger. In the measured cell, the relaxed fractional coordinates put every atom within 0.12 Å of its measured place."], "notes_on_the_results": {"notes": ["Relaxed CaCuP₂O₇: space group P2_1/c, 44 atoms in the primitive cell, 12.34 Å³ per atom, 3.40 g/cm³", "Neighbours: Ca has 8 O at 2.42 to 2.91 Å. Cu has 5 O at 1.96 to 2.24 Å [distorted CuO₅ square pyramid]. P1 and P2 have 4 O at 1.50 to 1.62 Å. O1 has 1 P at 1.50 Å, 1 Cu at 2.24 Å and 1 Ca at 2.46 Å. O2 has 1 P at 1.52 Å and 2 Ca at 2.42 and 2.44 Å. O3 and O6 have 1 P at 1.53 to 1.54 Å, 1 Cu at 1.99 to 2.00 Å (P–O–Cu 118 to 121°) and 1 Ca at 2.57 to 2.84 Å. O4 has 2 P at 1.59 and 1.62 Å (131° apart). O5 has 1 P at 1.54 Å, 1 Cu at 2.05 Å (P–O–Cu 111°) and 2 Ca at 2.45 and 2.91 Å. O7 has 1 P at 1.52 Å, 1 Cu at 1.96 Å (P–O–Cu 137°) and 1 Ca at 2.48 Å. The shortest Ca–Cu distance is 3.53 Å.", "Formation energy: −2.403 eV per atom, from fcc Ca (space group Fm-3m), fcc Cu (space group Fm-3m), black P (space group Cmce; measured enthalpies usually start from red P or else from white P, which lies higher) and O₂ molecules.", "Magnetism: undecided, since B3LYP can't rank its best parallel and opposed orders. The results here are for the one that is antiferromagnetic, with no net moment. Spins are parallel out to 5.29 Å, and opposed in all of the Cu–Cu pairs at 5.43 Å and in none at 6.87 Å. The spins form (001) layers 2.8 to 3.5 Å apart, two up and two down. The moments within atomic spheres, whose radii are about 0.4 of each atom's shortest bond and so grow with it, are Cu ±0.77, O3 ±0.05, O5 ±0.04, O6 ±0.05, O7 ±0.04 μB. r²SCAN searched the magnetic orders from six collinear starts, and its best with opposed spins was then relaxed in B3LYP, as were parallel spins. In B3LYP it lies 0.4 meV per Cu below them, which is too little to rank them. The order that can't be ranked against this one has a net moment. In r²SCAN itself, the best order with opposed spins lies 0.8 meV per Cu below parallel spins.", "r²SCAN had relaxed the crystal to 11.77 Å³ per atom.", "Band gap (B3LYP): 4.08 eV, direct, at the zone-boundary point k = (0.5, 0.5, −0.5). The conduction bands are as low at the zone-boundary point k = (0.5, 0, −0.5), to within 0.01 eV. On this structure r²SCAN's gap is 1.51 eV, and direct. Here k is in the reciprocal axes of the conventional cell."]}, "run_times": {"this_calculation": ["The learned potential PET-MAD, first guess at the structure, which DFT may not use (44 atoms): 16 s on 4 vCPUs (Intel Xeon).", "r²SCAN single point, 13 runs (44 atoms, spin-polarised): from 6 s (12 k-points, light settings) to 89 s (72 k-points) on 16 vCPUs, summing to 5.8 min.", "r²SCAN single point (44 atoms, 12 k-points, light settings): 18 s on 4 vCPUs (Intel Xeon).", "r²SCAN relaxation (44 atoms, 24 k-points, spin-polarised, 8 steps): 23 s on 16 vCPUs (AMD EPYC).", "B3LYP single point, 3 runs (44 atoms, spin-polarised): from 38 s (16 k-points) to 79 s (18 k-points) on 32 vCPUs (AMD EPYC), summing to 3.0 min.", "PBEsol+U single point, 4 runs (44 atoms, 6 k-points, spin-polarised): 21 to 33 s each on 4 vCPUs (Intel Xeon), summing to 1.8 min.", "PBEsol+U search for the lowest filling of the orbitals, 2 runs (44 atoms, 6 k-points, spin-polarised, light settings): 47 s to 6.6 min each on 4 vCPUs (Intel Xeon).", "B3LYP single point, 2 runs (44 atoms, 18 k-points, spin-polarised): 4.1 to 15 min each on 32 vCPUs.", "B3LYP relaxation, 2 runs (44 atoms, 18 k-points, spin-polarised, 8 steps): 3.2 to 4.0 min each on 32 vCPUs (AMD EPYC).", "r²SCAN single point with band energies, 2 runs (44 atoms, 72 k-points, spin-polarised): 83 s (bands at 45 k-points) and 4.9 min (bands at 72 k-points) on 16 vCPUs.", "Together these used 19 vCPU-hours."]}}